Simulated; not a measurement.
{"formula": "Sr4SeS3", "space_group": "P4/mmm", "property": "electric field gradients and quadrupole couplings", "method": {"name": "r²SCAN+rVV10", "program": "dft", "known_error": "In our tests on 74 crystals, 83 quadrupole couplings of various elements lay typically 10% from the measured ones, and within 25% four times in five, though small ones can be far off."}, "notes": ["The gradients are for atoms at rest. Vzz is the tensor's principal value of largest size. A coupling is the size of eQVzz/h, for the isotope's tabulated quadrupole moment Q (Stone, IAEA, INDC(NDS)-0833, 2021). A site's number counts its element's sites in the structure's order.", "The remaining notes are on the crystal's structure and ground state.", "The gap in r²SCAN+rVV10 is typically 20 to 30% too narrow, by our tests."], "structure": {"cell": {"a": 4.297, "c": 12.145}, "sites": [["Sr", "1a", 0, 0, 0], ["Sr", "1b", 0, 0, 0.5], ["Sr", "2h", 0.5, 0.5, 0.2545], ["Se", "1c", 0.5, 0.5, 0], ["S", "1d", 0.5, 0.5, 0.5], ["S", "2g", 0, 0, 0.2519]], "relaxed_in": "r²SCAN+rVV10", "starting_structure": "a calculated one from the Open Quantum Materials Database"}, "values": {"sites": {"Sr1": {"Vzz_1e21_V_per_m2": 1.55, "asymmetry": 0.0, "isotope": "87Sr", "quadrupole_coupling_size_MHz": 11.5, "highest_NQR_line_MHz": 1.91}, "Sr2": {"Vzz_1e21_V_per_m2": -0.96, "asymmetry": 0.0, "isotope": "87Sr", "quadrupole_coupling_size_MHz": 7.05, "highest_NQR_line_MHz": 1.17}, "Sr3": {"Vzz_1e21_V_per_m2": -0.45, "asymmetry": 0.0, "isotope": "87Sr", "quadrupole_coupling_size_MHz": 3.34, "highest_NQR_line_MHz": 0.557}, "Se": {"Vzz_1e21_V_per_m2": 1.25, "asymmetry": 0.0}, "S1": {"Vzz_1e21_V_per_m2": -0.6, "asymmetry": 0.0, "Vzz_axis": "along c (towards a neighbouring Sr)", "isotope": "33S", "quadrupole_coupling_size_MHz": 0.999, "highest_NQR_line_MHz": 0.499}, "S2": {"Vzz_1e21_V_per_m2": -0.037, "asymmetry": 0.0, "Vzz_axis": "along c (towards a neighbouring Sr)", "isotope": "33S", "quadrupole_coupling_size_MHz": 0.061, "highest_NQR_line_MHz": 0.031}}}, "ground_state": {"method": "r²SCAN+rVV10", "program": "dft", "energy_above_hull_meV_per_atom": 9, "magnetic_order": "none"}, "notes_on_the_results": {"notes": ["By Löwdin's projections, S1's p orbital along the axis of Vzz holds 1.62 electrons, and the two across it 1.61 each on average; S2's p orbital along the axis of Vzz holds 1.62 electrons, and the two across it 1.62 each on average. These counts move charge from anions to cations, so they compare only between sites with like neighbours, and to about 0.03 electron. In our tests an imbalance of under 0.2 electron followed the gradient poorly."]}, "run_times": {"this_property": ["r²SCAN+rVV10 single point with electric field gradients (8 atoms, 243 k-points): 11 s on 4 vCPUs (AMD EPYC).", "r²SCAN+rVV10 single point (8 atoms, 243 k-points): 17 s on 4 vCPUs (AMD EPYC).", "Together these used 1.9 vCPU-minutes."]}}